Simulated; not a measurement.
{"formula": "Sr2Mg3Au2", "space_group": "C2/m", "property": "relaxed structure and formation energy", "method": {"name": "r²SCAN", "program": "our DFT code", "known_error": "On alloys and other crystals with few anions or none in our tests, it missed measured formation enthalpies by 0.05 eV per atom and volumes by 1.5% on average. Its competing phases and elements may have used any of our builds. Put on one zero, their energies agreed within 0.13 meV per atom in nine of ten, but about one magnetic run in fifty ended in another state."}, "notes": ["A learned potential took the relaxation's first steps, and DFT finished it. No distortion of lower symmetry was looked for, except any that an order of spins or orbitals brings, so the crystal may be unstable against one.", "The values with spin–orbit coupling rest on a further run, with no atom moved. All the others leave it out. In our tests on six compounds, our DFT code and VASP differed by 0.01 eV per atom on average in the coupling's effect on the formation energy.", "The hull is built from a list of measured and predicted phases of these elements, in the same method. Most of those were relaxed by a learned potential and then loosely by DFT, which in a few left the potential's cell as it was.", "In our tests the cohesive energies of 22 transition metals missed by 0.4 eV per atom on average, and a compound carries its elements' errors in proportion.", "The states at the Fermi level are averaged over about 0.1 eV.", "A label such as Mg1 counts that element's sites, in the structure's order.", "The formation energy is relative to fcc Sr (ferromagnetic in r²SCAN, unlike the real metal; the moments lower that metal by about 8 meV per Sr atom), hcp Mg and fcc Au.", "Our list of phases has no other structure of this formula, so none was compared."], "values": {"formation_energy_eV_per_atom": -0.541, "energy_above_hull_meV_per_atom": 16, "cohesive_energy_eV_per_atom": 2.77, "band_gap_eV": 0.0, "states_at_fermi_level_per_eV_per_atom": 0.46, "unenhanced_sommerfeld_coefficient_mJ_per_K2_per_mol_of_atoms": 1.08, "density_g_per_cm3": 5.79, "volume_Å3_per_atom": 26.3, "magnetic_order": "none", "formation_energy_with_spin_orbit_eV_per_atom": -0.554, "band_gap_with_spin_orbit_eV": 0.0, "states_at_fermi_level_with_spin_orbit_per_eV_per_atom": 0.48, "dimensions_of_bonding": 3, "is_polar": false, "nearest_neighbours_Å": {"Mg–Au": 2.81, "Sr–Au": 3.27}, "neighbours": {"Sr": "4 Au (1 at 3.27, 2 at 3.32 and 1 at 3.45 Å), 8 Mg at 3.59 to 3.73 Å and 3 Sr (2 at 4.01 and 1 at 4.22 Å)", "Mg1": "4 Au at 2.85 Å, 2 Mg at 3.13 Å and 6 Sr (4 at 3.61 and 2 at 3.73 Å) [distorted icosahedron]", "Mg2": "3 Au (1 at 2.81 and 2 at 2.84 Å), 3 Mg (2 at 3.10 and 1 at 3.13 Å) and 5 Sr (1 at 3.59, 2 at 3.60 and 2 at 3.67 Å)", "Au": "5 Mg (1 at 2.81, 2 at 2.84 and 2 at 2.85 Å) and 4 Sr (1 at 3.27, 2 at 3.32 and 1 at 3.45 Å)"}, "shortest_distances_of_other_pairs_Å": {"Au–Au": 3.57}, "lowest_mixture_of_other_formulas": [{"formula": "SrMg2Au", "space_group": "Cmcm", "share_of_atoms": 0.571, "formation_energy_eV_per_atom": -0.503, "structure_is_from": "OQMD"}, {"formula": "SrMgAu", "space_group": "Pnma", "share_of_atoms": 0.429, "formation_energy_eV_per_atom": -0.631, "structure_is_from": "OQMD"}], "energy_above_that_mixture_meV_per_atom": 16}, "structure": {"cell": {"a": 11.467, "b": 4.442, "c": 8.05, "beta": 116.13}, "sites": [["Sr", "4i", 0.3621, 0, 0.2199], ["Mg", "2a", 0, 0, 0], ["Mg", "4i", 0.145, 0, 0.4325], ["Au", "4i", 0.355, 0, 0.7875]], "relaxed_in": "r²SCAN", "before_relaxation": {"source": "a calculated one from the Alexandria database", "space_group": "C2/m", "cell": {"a": 11.427, "b": 4.488, "c": 8.089, "beta": 115.6}, "sites": [["Sr", "4i", 0.3614, 0, 0.2194], ["Mg", "2a", 0, 0, 0], ["Mg", "4i", 0.1416, 0, 0.4331], ["Au", "4i", 0.3542, 0, 0.7859]]}}, "notes_on_the_results": {"notes": ["The relaxed crystal is itself among the listed phases, one from Alexandria.", "No moments survive from a start with parallel spins."]}, "run_times": {"relaxation_and_ground_state": ["The learned potential PET-MAD, first guess at the structure, which DFT may not use (7 atoms): 12 s on 4 vCPUs (AMD EPYC).", "Our DFT code, r²SCAN single point, 3 runs (7 atoms): from 11 s (192 k-points, light settings) to 21 s (192 k-points, spin-polarised, light settings) on 4 vCPUs (AMD EPYC), summing to 46 s.", "Our DFT code, r²SCAN single point (7 atoms, 480 k-points): 11 s on 16 vCPUs (AMD EPYC).", "Our DFT code, r²SCAN relaxation (7 atoms, 240 k-points, 6 steps): 12 s on 16 vCPUs (AMD EPYC).", "Our DFT code, r²SCAN single point with band energies (7 atoms, 240 k-points, bands at 334 k-points): 13 s on 16 vCPUs (Intel Xeon).", "Our DFT code, r²SCAN single point with density of states (7 atoms, 108 k-points, 864-point k-mesh for the density of states): 13 s on 16 vCPUs (AMD EPYC).", "Our DFT code, r²SCAN+SOC single point with density of states (7 atoms, 108 k-points, 864-point k-mesh for the density of states): 21 s on 16 vCPUs (AMD EPYC).", "Together these used 23 vCPU-minutes."]}}